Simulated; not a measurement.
{"formula": "SrSb2S4", "space_group": "P2_1/c", "property": "refractive index and optical absorption", "method": {"name": "r²SCAN+rVV10 by independent particles, moved to HSE06's gap, without excitons, local fields, phonons or spin–orbit coupling", "program": "dft", "known_error": "In our tests on 54 crystals with direct gaps over 1.2 eV, it missed the refractive index measured below the gap by 3% on average, while Abbe numbers were about a quarter too high, and absorption near the edge was often only half the measured."}, "notes": ["If p, d or f levels of Sb form a band edge, spin–orbit coupling mixes them, which can brighten a weak or forbidden transition, though not one that parity forbids.", "The onsets share the error of HSE06's gap. In our tests on 150 semiconductors to which it gave 1 to 4 eV, HSE06 missed the measured gap by 0.3 eV on average, and was up to about 1 eV too narrow in ionic ones.", "Coordinates of k are in the reciprocal axes of the conventional cell.", "The remaining notes are on the crystal's structure and ground state.", "The gap in r²SCAN+rVV10 is typically 20 to 30% too narrow, by our tests."], "values": {"refractive_index_at_long_wavelengths": 2.9, "electronic_permittivity": 8.38, "refractive_index_at_589_nm": 3.37, "refractive_index_at_589_nm_by_polarisation": {"at 34° from c": 3.12, "along b": 3.25, "at 24° from a": 3.71}, "birefringence_at_long_wavelengths": 0.359, "birefringence_at_589_nm": 0.582, "abbe_number": null, "onset_of_direct_absorption_at_1_per_μm_eV": 2.21, "onset_above_band_gap_eV": 0.12, "onset_of_direct_absorption_at_10_per_μm_eV": 2.61, "direct_absorption_at_589_nm_per_μm": 0, "efficiency_of_an_ideal_solar_cell_0.5_μm_thick_by_direct_absorption_percent": 17.1}, "structure": {"cell": {"a": 8.779, "b": 8.041, "c": 20.27, "beta": 100.05}, "sites": [["Sr", "4e", 0.0096, 0.0387, 0.2944], ["Sr", "4e", 0.4872, 0.5456, 0.1964], ["Sb", "4e", 0.0743, 0.7054, 0.967], ["Sb", "4e", 0.1988, 0.5294, 0.6245], ["Sb", "4e", 0.3559, 0.1496, 0.5023], ["Sb", "4e", 0.349, -0.0019, 0.8843], ["S", "4e", 0.0022, 0.1617, 0.1556], ["S", "4e", 0.1298, 0.5019, 0.0762], ["S", "4e", 0.1581, 0.1438, 0.9719], ["S", "4e", 0.2434, 0.6842, 0.7309], ["S", "4e", 0.2715, 0.5438, 0.9069], ["S", "4e", 0.2675, 0.157, 0.7823], ["S", "4e", 0.4226, 0.16, 0.1567], ["S", "4e", 0.4585, 0.713, 0.5661]], "relaxed_in": "r²SCAN+rVV10", "starting_structure": "a guess, made by putting other elements into another crystal's structure, and relaxing or resizing it with learned potentials"}, "ground_state": {"method": "r²SCAN+rVV10", "program": "dft", "energy_above_hull_meV_per_atom": 0, "magnetic_order": "none"}, "notes_on_the_results": {"notes": ["Every transition is moved up by 0.43 eV, which makes the least direct gap 2.19 eV, as in HSE06. The band gap in HSE06 is 2.09 eV, and without phonons nothing is absorbed between the two.", "The transition across r²SCAN+rVV10's least direct gap, at a point near k = (0.34, 0.17, −0.64), is weak: its Kane energy 2|p|²/m is 0.14 eV, as a mean over polarisations. The first transition at that point whose mean Kane energy is 1 eV or more lies 0.81 eV higher.", "The polarisations' onsets lie close together: their spread, from where one reaches 1 per μm to where all do, is 0.04 eV.", "Up to 9 eV, the mean ε₂, smoothed by 0.1 eV, has a peak of 12 at 4.5 eV.", "The mean index rises by 0.4925 from 656 to 486 nm, for an Abbe number of 4.8, which doesn't count, since the crystal absorbs at or near those wavelengths.", "Sunlight (AM1.5G) offers 12.7 mA/cm² above the band gap of 2.09 eV, of which a film 500 nm thick on a mirror, with no reflection at its front, absorbs 10.4 by direct transitions. With only the radiative loss of a perfect absorber with that gap, a film's efficiency would be 17.1%."]}, "run_times": {"this_property": ["HSE06 single point with band energies (56 atoms, 4 k-points, bands at 9 k-points): 78 s on 32 vCPUs (AMD EPYC).", "r²SCAN+rVV10 single point with independent-particle optics (56 atoms, 18 k-points, 550 bands, k·p interpolation between the k-points): 2.1 min on 16 vCPUs (AMD EPYC).", "r²SCAN+rVV10 single point with independent-particle optics (56 atoms, 18 k-points, 1 k-point for the optics, 136 empty bands): 73 s on 16 vCPUs (AMD EPYC).", "Together these used 95 vCPU-minutes."]}}